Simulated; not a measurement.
{"formula": "LiCdSb", "space_group": "F-43m", "property": "lattice thermal conductivity", "of": {"temperature_K": 300}, "method": {"name": "the phonons' Boltzmann equation with three-phonon, four-phonon and isotope scattering, and wave-like tunnelling between branches, on forces from r²SCAN+rVV10", "program": "The DFT code, phono3py 4.13 and FourPhonon 1.3, with our own scripts for the force constants", "known_error": "In our test of r²SCAN near 300 K on 44 crystals that are bonded in three dimensions, it lay typically 13% above single crystals' measured values and 50% above polycrystals', and one in ten was off by a factor of 2."}, "notes": ["The crystal is taken as perfectly ordered, and any mixing of its elements on one kind of site, as in a solid solution, would usually lower the conductivity, and greatly if their masses differ widely.", "The conductivity is a mean over directions, for the perfect lattice as it is at 0 K, whether or not that survives to this temperature.", "The force constants were fitted to the forces in 78 randomly displaced supercells, with Born charges found by perturbation theory with r²SCAN.", "The strongest bonds set the cubic forces' share, which says little of a loosely held atom.", "The carriers' medians are weighted by the heat that each mode carries, and that of the free path needn't be the product of the other two. These medians follow whichever modes still carry the heat, so more scattering can raise them.", "Branches are counted from the lowest at each wavevector.", "The phonons' mesh has 4,913 wavevectors, and a listed mode's share of the heat is that of all its equivalent wavevectors together. The modes nearest Γ also stand for the longer waves that the mesh misses, so their shares, and those of the lowest frequencies, depend on the mesh. The four-phonon rates are sampled at random, so the lifetime and share of a mode that is scattered mostly that way can be far off.", "Tunnelling between branches is in the conductivity, and is left out of the shares of the heat and of the medians.", "The grains' walls are taken to scatter every phonon.", "Wavevectors q are in the reciprocal axes of the conventional cell.", "The values leave out spin–orbit coupling.", "The remaining notes are on the crystal's structure and ground state.", "Without spin–orbit coupling, a narrow gap in r²SCAN+rVV10 of a compound of Sb, Te, Hg or Tl can be too wide as well as too narrow.", "With spin–orbit coupling a gap in r²SCAN+rVV10 is usually too narrow, so it needn't be nearer the real one than the gap without."], "values": {"conductivity_W_per_m_K": 4.4, "isotopically_pure_conductivity_W_per_m_K": 4.5, "conductivity_in_100_nm_grains_W_per_m_K": 2.5, "frequency_below_which_heat_is_carried_in_100_nm_grains_cm-1": {"50%": 45, "90%": 68}, "percent_of_heat_by_the_lowest_three_branches_in_100_nm_grains": 96, "lattice_thermal_diffusivity_mm2_per_s": 2.7, "isochoric_heat_capacity_MJ_per_m3_K": 1.6, "heat_carriers": {"median_free_path_nm": 59, "median_speed_km_per_s": 1.9, "median_lifetime_ps": 26, "percent_of_heat_capacity_that_carries_half_the_heat": 0.83}, "frequency_below_which_heat_is_carried_cm-1": {"50%": 36, "90%": 60}, "percent_of_heat_by_frequency_cm-1": {"0 to 20": 19, "20 to 30": 16, "30 to 40": 21, "40 to 50": 17, "50 to 60": 17, "60 to 70": 4, "70 to 80": 2, "over 80": 4}, "percent_of_heat_by_branch": {"1": 26, "2": 33, "3": 38, "4": 2, "5": 0, "6": 0, "7 to 9": 0}, "modes_that_carry_the_most_heat": [{"branch": 3, "at": "q = (1/17, 1/17, 1/17)", "equivalent_wavevectors": 8, "frequency_cm-1": 20, "speed_km_per_s": 3.9, "lifetime_ps": 100, "percent_of_heat": 6.0}, {"branch": 3, "at": "q = (2/17, 0, 0)", "equivalent_wavevectors": 6, "frequency_cm-1": 21, "speed_km_per_s": 3.5, "lifetime_ps": 160, "percent_of_heat": 5.4}, {"branch": 3, "at": "q = (3/17, 1/17, 1/17)", "equivalent_wavevectors": 24, "frequency_cm-1": 35, "speed_km_per_s": 3.5, "lifetime_ps": 48, "percent_of_heat": 4.8}, {"branch": 3, "at": "q = (2/17, 2/17, 0)", "equivalent_wavevectors": 12, "frequency_cm-1": 31, "speed_km_per_s": 3.5, "lifetime_ps": 56, "percent_of_heat": 3.0}, {"branch": 1, "at": "q = (3/17, 1/17, 1/17)", "equivalent_wavevectors": 24, "frequency_cm-1": 20, "speed_km_per_s": 2.0, "lifetime_ps": 79, "percent_of_heat": 2.7}, {"branch": 1, "at": "q = (1/17, 1/17, 1/17)", "equivalent_wavevectors": 8, "frequency_cm-1": 10, "speed_km_per_s": 1.9, "lifetime_ps": 170, "percent_of_heat": 2.5}, {"branch": 2, "at": "q = (1/17, 1/17, 1/17)", "equivalent_wavevectors": 8, "frequency_cm-1": 10, "speed_km_per_s": 1.9, "lifetime_ps": 170, "percent_of_heat": 2.5}, {"branch": 1, "at": "q = (2/17, 2/17, 0)", "equivalent_wavevectors": 12, "frequency_cm-1": 15, "speed_km_per_s": 1.8, "lifetime_ps": 150, "percent_of_heat": 2.1}], "heat_capacity_weighted_anharmonic_linewidth_percent_of_frequency": 2.8, "that_linewidth_without_four_phonon_scattering_percent": 1.0, "cubic_forces_at_classical_thermal_displacements_percent_of_harmonic": 27, "four_phonon_percent_of_heat_carrying_phonons_scattering": 17, "tunnelling_percent_of_conductivity": 2}, "measured": ["Measured: thermal conductivity 3.2 W/(m K) (polycrystal, 303 K, less the electrons' part, laser flash)."], "structure": {"cell": {"a": 6.648}, "sites": [["Li", "4a", 0, 0, 0], ["Cd", "4b", 0.5, 0.5, 0.5], ["Sb", "4c", 0.25, 0.25, 0.25]], "relaxed_in": "r²SCAN+rVV10", "starting_structure": "a calculated one from the Open Quantum Materials Database"}, "ground_state": {"method": "r²SCAN+rVV10", "program": "dft", "energy_above_hull_meV_per_atom": 0, "magnetic_order": "none"}, "notes_on_the_results": {"notes": ["The conductivity would be 23% higher without four-phonon scattering, and 1% lower in the relaxation-time approximation.", "Our own correction for the longest sound waves, which phono3py's mesh samples poorly, gives 11% of the conductivity.", "By the fitted force constants, the lowest optical mode at Γ is 131 cm⁻¹, with 53% of its kinetic energy on Cd and 47% on Sb; and the lowest mode of the waves that double the cell, at L, is 34 cm⁻¹, moving the atoms mostly across the wavevector, with 51% of its kinetic energy on Cd and 47% on Sb. Under 40 cm⁻¹ the fit can be off by tens of cm⁻¹, and can hide a weak instability. A mode can be low because its atoms are heavy, so these shares needn't show which atom is held most loosely.", "A separate calculation of its harmonic spectrum, by frozen waves, found no imaginary mode at its own wavevectors."]}, "run_times": {"this_property": ["Drawing of randomly displaced supercells: 1 s on 4 vCPUs (AMD EPYC).", "r²SCAN+rVV10 single point, 66 runs: from 9 s (27 atoms, 8 k-points) to 3.2 min (30 atoms, 3×3×3 k-mesh) on 4 vCPUs, summing to 23 min.", "r²SCAN+rVV10 single point (30 atoms, 30 k-points): 3 s on one H100 GPU.", "r²SCAN+rVV10 single point, 15 runs: from 6 s to 17 s (both of those: 27 atoms, 16 k-points) on 16 vCPUs, summing to 2.4 min.", "r²SCAN DFPT permittivity and Born charges with their ground state (3 atoms, 7×7×7 k-mesh, further k-points of its own for the field's response): 22 s on 4 vCPUs (AMD EPYC).", "phono3py and FourPhonon, phonon Boltzmann transport with three-phonon scattering and randomly sampled four-phonon processes, after a fit of force constants to given forces (3 atoms, 4,913 three-phonon q-points): 69 s on 16 vCPUs (Intel Xeon).", "Together these used 2.5 vCPU-hours and 3 s of an H100."]}}